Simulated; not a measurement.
{"formula": "Lu3AgO6", "space_group": "P-1", "property": "spin–orbit splittings at the band edges", "method": {"name": "r²SCAN with spin–orbit coupling", "program": "dft", "known_error": "In our tests on 11 semiconductors with no atom heavier than tellurium, r²SCAN's split-off energies were typically 5% under the measured ones (in Carrier and Wei, arXiv:cond-mat/0403409), while its gaps are usually too narrow, and its spin splittings have had only one test against measurement (Sakano et al., arXiv:1205.3005)."}, "notes": ["The bands, and so the gap, were made self-consistent with spin–orbit coupling, with no atom moved.", "The crystal has an inversion, which with time reversal keeps every level twofold, so no band's spins are split.", "r²SCAN puts lutetium's filled 4f level too high, so it may form the valence top here or mix into it, where a real crystal's doesn't.", "Coordinates of k are in the reciprocal axes of the conventional cell.", "The remaining notes are on the crystal's structure and ground state.", "In our tests on oxides and fluorides of Cu or Ag that is beyond divalent, the gap in r²SCAN was typically 45 to 65% narrower than HSE06's, which may itself be too wide."], "values": {"r²SCAN_gap_without_the_coupling_eV": 1.0, "r²SCAN_gap_with_the_coupling_eV": 0.92, "valence_top_at": "Γ", "conduction_bottom_at": "zone-boundary point k = (0, 0.5, 0)", "valence_spin_splitting_meV": 0, "valence_spin_splitting_coefficient_α_eV_Å": 0, "conduction_spin_splitting_meV": 0, "conduction_spin_splitting_coefficient_α_eV_Å": 0}, "structure": {"cell": {"a": 3.455, "b": 5.457, "c": 6.955, "alpha": 89.39, "beta": 77.22, "gamma": 88.67}, "sites": [["Ag", "1a", 0, 0, 0], ["Lu", "1b", 0, 0, 0.5], ["Lu", "2i", 0.3851, 0.5326, 0.7635], ["O", "2i", 0.1313, 0.1971, 0.2163], ["O", "2i", 0.1709, 0.6776, 0.1027], ["O", "2i", 0.474, 0.2567, 0.534]], "relaxed_in": "r²SCAN", "starting_structure": "a guess, made by putting other elements into another crystal's structure, and relaxing or resizing it with learned potentials"}, "ground_state": {"method": "r²SCAN", "program": "dft", "energy_above_hull_meV_per_atom": 0, "magnetic_order": "none"}, "notes_on_the_results": {"notes": ["Without the coupling, neither edge is a threefold level that lies clear of the other bands, so no split-off energy is given."]}, "run_times": {"this_property": ["r²SCAN+SOC single point with band energies (10 atoms, 84 k-points, with a search for the band edges over many further k-points): 19 s on 16 vCPUs (Intel Xeon)."]}}